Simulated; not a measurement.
{"formula": "KYSnBr6", "space_group": "P-31c", "property": "band gap", "method": {"name": "HSE06, without phonons or spin–orbit coupling, but for the values that name the coupling", "program": "dft"}, "notes": ["HSE06's band edges were sought on its k-mesh, at points where the ground state's bands lie at or near their edges, and where its own levels pointed to a narrower gap. So a place that symmetry doesn't fix is usually taken from those bands, and is only rough.", "The change that spin–orbit coupling makes to the gap is from HSE06 made self-consistent with it.", "Coordinates of k are in the reciprocal axes of the conventional cell."], "structure": {"cell": {"a": 7.472, "c": 13.445}, "sites": [["K", "2b", 0, 0, 0], ["Y", "2c", "1/3", "2/3", 0.25], ["Sn", "2d", "2/3", "1/3", 0.25], ["Br", "12i", 0.0174, 0.3733, 0.1296]], "relaxed_in": "r²SCAN+rVV10", "starting_structure": "a calculated one from the Alexandria database"}, "values": {"band_gap_eV": 4.38, "gap_type": "indirect", "valence_top_at": "near k = (0.2, 0.2, 0)", "conduction_bottom_at": "Γ", "least_direct_gap_eV": 4.45, "least_direct_gap_at": "near k = (0.36, 0.27, 0.29)", "band_gap_with_spin_orbit_eV": 4.22, "gap_type_with_spin_orbit": "direct, or nearly so", "least_direct_gap_with_spin_orbit_eV": 4.22}, "ground_state": {"method": "r²SCAN+rVV10", "program": "dft", "energy_above_hull_meV_per_atom": 26, "band_gap_eV": 3.85, "band_gap_with_spin_orbit_eV": 3.68, "magnetic_order": "none"}, "notes_on_the_results": {"on_the_method": {"known_error": "In our tests on ten ionic halides to which it gave 4 to 6 eV, HSE06 was 1.1 to 2.6 eV narrower than the measured band gap."}}, "run_times": {"this_property": ["HSE06 single point with band energies, 2 runs (18 atoms, 12 k-points): 27 s (bands at 5 k-points) and 30 s (bands at 4 k-points) on 16 vCPUs (AMD EPYC).", "HSE06+SOC single point with band energies (18 atoms, 12 k-points, bands at 4 k-points): 3.1 min on 32 vCPUs (Intel Xeon).", "Together these used 1.9 vCPU-hours."]}}